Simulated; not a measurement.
{"formula": "La2CoAgN", "space_group": "P4/mmm", "property": "plasma frequency and Fermi velocity", "method": {"name": "r²SCAN", "program": "The DFT code and BoltzTraP2 26.3.1", "known_error": "In our tests on 28 metals, its plasma frequencies missed the measured ones by 13% in the median and were mostly too high, most of all in the magnets Fe and FeSn, at 1.7 and 2.6 times the measured."}, "notes": ["BoltzTraP2 interpolated the bands from 1170 irreducible k-points. The sums over the Fermi surface are at 300 K, without spin–orbit coupling, averaged over magnetic domains. The plasma frequency is Drude's, unscreened. All electrons are taken to have one mean free path λ, which isn't calculated. Correlations that make electrons heavier are left out.", "These are the figures of the magnetic order that is given, and can change much with that order.", "The remaining notes are on the crystal's structure and ground state.", "r²SCAN can give a metal moments that are too large, or that the real one lacks, and can choose the wrong order.", "r²SCAN puts the magnetic metals Cr, Fe and Co too low in energy beside many of their compounds, so this crystal's energy above the hull may be too high."], "values": {"plasma_frequency_eV": 3.21, "rms_fermi_velocity_1e5_m_per_s": 3.67, "resistivity_times_mean_free_path_1e-16_ohm_m2": 19.0, "lowest_plasma_frequency_eV": 2.84, "highest_plasma_frequency_eV": 3.85, "resistivity_times_mean_free_path_along_best_axis_1e-16_ohm_m2": 12.9, "resistivity_times_mean_free_path_along_worst_axis_1e-16_ohm_m2": 25.0}, "structure": {"cell": {"a": 5.299, "c": 3.681}, "sites": [["La", "2e", 0, 0.5, 0.5], ["Co", "1a", 0, 0, 0], ["Ag", "1c", 0.5, 0.5, 0], ["N", "1b", 0, 0, 0.5]], "relaxed_in": "r²SCAN", "starting_structure": "a calculated one from the Alexandria database"}, "ground_state": {"method": "r²SCAN", "program": "dft", "energy_above_hull_meV_per_atom": 93, "magnetic_order": "antiferromagnetic"}, "notes_on_the_results": {"notes": ["The plasma frequency is 2.84 eV in the ab plane and 3.85 along c, with a root mean square of 3.21. On their own k-mesh, these sums have 0.61 states per eV and atom at the Fermi level.", "The resistivity times λ is 25.0 × 10⁻¹⁶ Ω m² in the ab plane and 12.9 along c, with a harmonic mean of 19.0."]}, "run_times": {"this_property": ["r²SCAN single point with band energies, 8 runs (10 atoms, 420 k-points, spin-polarised): from 26 s (bands at 183 k-points) to 48 s (bands at 585 k-points) on 16 vCPUs (AMD EPYC), summing to 5.2 min.", "BoltzTraP2, band interpolation and Boltzmann transport, 4 runs (10 atoms): from 5 s (16 bands, 80 irreducible k-points) to 16 s (18 bands, 1,170 irreducible k-points) on 4 vCPUs (AMD EPYC), summing to 33 s.", "Together these used 86 vCPU-minutes."]}}